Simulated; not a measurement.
{"formula": "Co8MnS8", "space_group": "Fm-3m", "property": "Bader charges", "method": {"name": "r²SCAN, with Bader's analysis of the density", "program": "our DFT code", "known_error": "In our tests on over 100 crystals, our DFT code's and VASP's mean charges of an element differed by 0.01 e in the median, and by about 0.3 e at most, in perchlorates, where our DFT code's match a calculation with all the electrons."}, "notes": ["Sites are numbered by element in the order of the structure's list, and are given only where an element's atoms differ by 0.05 e or more.", "A Bader charge is not an oxidation state: in a salt it's usually smaller, and in an alloy it also counts how the atoms share the space.", "Our own script averages the atoms' charges, and gives any maximum of the density on a bond between two like atoms of a non-metal or metalloid to those atoms.", "Electrons between the atoms, as in an electride, count as an atom's unless the density has a maximum there.", "The remaining notes are on the crystal's structure and ground state.", "r²SCAN can give a metal moments that are too large, or that the real one lacks, and can choose the wrong order.", "r²SCAN puts the magnetic metals Cr, Fe and Co too low in energy beside many of their compounds, so this crystal's energy above the hull may be too high."], "caution": "The crystal's structure or ground state is in some doubt; see the notes after the results.", "structure": {"cell": {"a": 10.014}, "sites": [["Co", "32f", 0.3738, 0.3738, 0.3738], ["Mn", "4a", 0, 0, 0], ["S", "8c", 0.25, 0.25, 0.25], ["S", "24e", 0.2473, 0, 0]], "relaxed_in": "r²SCAN", "starting_structure": "a guess, made by putting other elements into another crystal's structure, and relaxing or resizing it with learned potentials"}, "values": {"mean_charges_e": {"Co": 0.57, "Mn": 1.22, "S": -0.73}, "charges_of_unlike_sites_e": {"S1": -0.66, "S2": -0.75}, "mean_basin_volumes_Å3": {"Co": 10.9, "Mn": 10.9, "S": 19.1}}, "ground_state": {"method": "r²SCAN", "program": "our DFT code", "energy_above_hull_meV_per_atom": 115, "magnetic_order": "ferrimagnetic"}, "notes_on_the_results": {"notes": ["The remaining notes are on the crystal's structure and ground state.", "In its magnetic order, a distortion shifts atoms by up to 0.02 Å, which is averaged out in the structure that is given."]}, "run_times": {"this_property": ["Our DFT code, r²SCAN single point with Bader charges (17 atoms, 432 k-points, spin-polarised): 66 s on 16 vCPUs (AMD EPYC)."]}}